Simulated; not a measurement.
{"formula": "LaMoO4Cl", "space_group": "C2/m", "property": "orbital make-up of the electronic states", "method": {"name": "r²SCAN, with Löwdin's projections of the states", "program": "our DFT code", "known_error": "In our tests on 61 crystals, our DFT code and VASP agreed within 0.05 eV on a centre and 1 point on a share nine times in ten, but another choice of orbitals often changes a share by 10 to 60% of itself, and typically moves a centre by 0.1 eV, or by 0.3 for an early metal's d and 0.7 for a metal's p."}, "notes": ["Our DFT code projects the states on free atoms' orbitals, made orthogonal by Löwdin's method, and our own script averages over energy, so counts and shares are approximate.", "A shell's centre is the mean energy of the middle 80% of its filled states, over all its element's atoms, and its marks are the means around their 10% and 90% points. Its count includes its share of the bonds, so a formally empty shell has one too.", "What a shell has below the lowest energy that is counted, as in the 2s bands of N, O and F, is left out, so its count can be short.", "Energies are from the valence-band top, and states are counted down to −12 eV. A shell may have gaps between its marks, so its centre is a mean and needn't be a level. Weight in a distant band can pull a mark far out, and the centre too.", "The shares of the highest filled and the lowest empty state are means over any states that are degenerate with them. Those within 0.3 eV can differ, since a flatter band nearby can outweigh that state.", "The rest of the states lies in shells that aren't named, such as most elements' outer s, or in no orbital, as between the atoms. Most metals' empty p shells aren't projected on, so their neighbours' counts and shares take in part of that weight.", "The d shell of La is wide enough to take in part of the neighbours' states, so its weight in the filled states can be too high.", "The f shell of La is empty in the free atom, so its count is mixed in from other states, and its weight in the filled states depends much on the projection.", "r²SCAN puts the empty f levels of La too low, so their share of the lowest empty states can be too high.", "The remaining notes are on the crystal's structure and ground state.", "In a wide-gap oxide of Ti, V, Nb, Ta, Mo or W, the gap in r²SCAN is typically 0 to 15% below the measured edge of absorption, by our tests."], "caution": "The crystal's structure or ground state is in some doubt; see the notes after the results.", "structure": {"cell": {"a": 10.615, "b": 7.593, "c": 7.087, "beta": 106.29}, "sites": [["La", "4i", 0.2234, 0, 0.1213], ["Mo", "4i", 0.3634, 0, 0.7355], ["O", "4i", 0.2942, 0, 0.481], ["O", "4i", 0.4655, 0, 0.2102], ["O", "8j", 0.1922, 0.3182, 0.1491], ["Cl", "4i", 0.0149, 0, 0.7626]], "relaxed_in": "r²SCAN", "starting_structure": "a calculated one from the Open Quantum Materials Database"}, "values": {"filled_shells": {"La 5d": {"electrons_per_atom": 1.1, "centre_eV": -2.77, "lower_mark_eV": -4.7, "upper_mark_eV": -0.9}, "La 4f": {"electrons_per_atom": 0.2, "centre_eV": -1.84, "lower_mark_eV": -4.1, "upper_mark_eV": -0.5}, "Mo 4d": {"electrons_per_atom": 3.4, "centre_eV": -4.25, "lower_mark_eV": -4.8, "upper_mark_eV": -3.5}, "O 2p": {"electrons_per_atom": 4.7, "centre_eV": -2.57, "lower_mark_eV": -4.5, "upper_mark_eV": -1.1}, "Cl 3p": {"electrons_per_atom": 5.4, "centre_eV": -0.76, "lower_mark_eV": -1.8, "upper_mark_eV": -0.2}}, "shares_within_0.3_eV_of_the_valence_band_top_percent": {"Cl 3p": 90, "O 2p": 4, "La 5d": 3, "La 4f": 1, "the rest": 2}, "shares_within_0.3_eV_of_the_conduction_band_bottom_percent": {"Mo 4d": 50, "O 2p": 26, "La 5d": 15, "La 4f": 4, "Cl 3p": 1, "the rest": 4}, "shares_of_the_highest_filled_state_percent": {"Cl 3p": 92, "La 5d": 3, "O 2p": 2, "La 4f": 1, "the rest": 1}, "shares_of_the_lowest_empty_state_percent": {"Mo 4d": 49, "La 5d": 23, "O 2p": 21, "Cl 3p": 2, "La 4f": 1, "the rest": 3}}, "ground_state": {"method": "r²SCAN", "program": "our DFT code", "energy_above_hull_meV_per_atom": 21, "magnetic_order": "none"}, "notes_on_the_results": {"notes": ["The remaining notes are on the crystal's structure and ground state.", "The crystal lies 21 meV per atom above another structure of this formula, one from the Materials Project in space group P2_1/c."]}, "run_times": {"this_property": ["Our DFT code, r²SCAN single point with density of states (14 atoms, 4×4×4 k-mesh, 648-point k-mesh for the density of states): 35 s on 16 vCPUs (Intel Xeon)."]}}